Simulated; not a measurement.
{"material": "amorphous SiO₂/largely crystalline HfO₂ with an oxide layer of 75% Ga and 25% Tl", "family": "dipole layers between amorphous silica and largely crystalline hafnia", "design": {"dopant": "Tl", "codopant": "Ga", "share": 75}, "added_cations_1e14_per_cm2": {"Ga": 5.44, "Tl": 1.81}, "method": "Learned potentials made this structure. NEP89 quenched the two films, and PET-MAD relaxed them, and then, with every mass set to 25 u, melted the middle of the stack at 5000 K, held it at 3200 K for 4.5 ps, cooled it to 1400 K in 9 ps and then to 100 K, and relaxed it. r²SCAN at 500 eV (PAW, Γ point, dipole correction) then relaxed it for up to 12 steps, towards 0.12 eV/Å. Atoms tagged 0 stayed where the potentials put them, and those tagged 2 moved as one body. The undoped stacks' and crystalline oxides' values were calculated beforehand in the DFT code, with the same PAW files. A threshold shift is the vacuum step of a blank, which is the same stack with a layer of HfO₂, less this stack's.", "check_against_measurements": "This method missed its check: for six elements, differences between mean shifts were 0.32 V off, where 0.25 was allowed and predicting no change gives 0.44. That supports a large change's direction, and not its size. The other quantities are unchecked. No measured shift was compared for Ga. No measured shift was compared for Tl.", "limits": "There is no silicon channel, gate metal or fixed charge, and the layer was put at the interface by hand. The potentials have no explicit long-range electrostatics. PET-MAD's energies favour large dipoles more than r²SCAN's do, so it probably exaggerates differences between layers. The slab's free faces can set its gap. The melt's height is fixed by an assumed volume for each oxide, which the added thickness mostly repeats.", "note": "This is one small glass. Its step scatters from glass to glass by 0.6 to 1.2 V, depending on the layer, so only the mean of many is a prediction. A state's shares are as the DFT code divides it among the atoms, and another division would give other shares.", "zero_of_the_shifts": "The blank only adds HfO₂ to HfO₂, which should shift nothing, yet its vacuum step lies 0.26 ± 0.05 V from that of the stack with no layer, for an unknown cause. So the zero of these shifts is unsure by about that much, and those from the blank were mostly more negative than the measured ones.", "threshold_shift_of_all_cells_V": {"mean": -0.435, "standard_error": 0.077, "cells": 125, "mean_from_the_stack_with_no_layer": -0.174}, "r2SCAN": {"vacuum_step_hafnia_less_silica_eV": -1.397, "slab_gap_eV": 4.246, "highest_filled_state_shares": {"O": 0.67, "Si": 0.01, "Hf": 0.02, "Ga": 0.02, "Tl": 0.28}, "lowest_empty_state_shares": {"O": 0.46, "Si": 0.0, "Hf": 0.38, "Ga": 0.13, "Tl": 0.02}, "threshold_shift_V": 0.85, "largest_force_left_eV_per_angstrom": 0.058, "dopants": {"Ga": {"effective_coordination_number": 4.06, "oxygen_bond_angstrom": 1.875, "share_of_its_oxygens_on_Si": 0.33, "share_of_its_oxygens_on_Hf": 0.56}, "Tl": {"effective_coordination_number": 5.83, "oxygen_bond_angstrom": 2.89, "share_of_its_oxygens_on_Si": 0.58, "share_of_its_oxygens_on_Hf": 0.33}}, "Si_O_Si_bridges": 44, "oxygens_on_one_Si": 8, "O_O_bonds": 0}, "structure_from_the_learned_potentials": {"cell_angstrom": [10.5, 10.5, 29.0], "elements": "O O Si Si O O O O O Si O O O Si Si Si O O Si O Si O O Si O Si O Si O O O O O O O Si Si O Si O Si Si Si O O O Si Si O Si O O O O Si O O Si O O O O O O Si O O O O O Si O Hf O O O O Hf Hf Hf O O O O O Hf O Hf O Hf O O O O Hf Hf O O Hf O O O Hf Hf Hf O O O O Hf O O Hf O O Hf Hf O O O O O O O O Hf O Hf O O O O Hf O O O Hf Hf O Hf O O Hf O O O Ga Ga Tl O O Ga O O Tl O Ga O O O Ga Ga", "tags": "010111000101001111101011001110110110000000100001010000011011101101010011221212221111212121112222121211121222112221121122122111121112122122211212111111111111111111", "positions_angstrom": [[4.548, 9.423, 6.521], [9.845, 3.51, 9.559], [1.286, 8.733, 9.13], [0.778, 2.816, 9.828], [2.961, 2.067, 13.549], [4.172, 0.245, 10.628], [8.358, 1.677, 8.692], [8.595, 7.397, 7.985], [8.01, 4.345, 7.797], [4.451, 6.688, 10.516], [7.079, 8.586, 6.032], [1.024, 1.877, 11.127], [4.397, 6.359, 8.908], [4.321, 5.8, 7.412], [5.189, 9.677, 11.365], [1.607, 1.261, 13.985], [8.873, 8.54, 10.459], [9.174, 4.134, 12.152], [9.405, 5.684, 11.785], [0.946, 1.65, 8.674], [9.326, 7.33, 9.458], [2.76, 8.645, 8.443], [6.038, 1.689, 9.911], [3.452, 3.321, 12.627], [8.089, 6.135, 5.806], [7.242, 4.876, 6.452], [6.792, 9.947, 11.095], [4.422, 1.745, 10.023], [4.956, 9.719, 12.98], [6.336, 0.711, 5.55], [4.79, 8.25, 10.72], [2.938, 6.341, 10.974], [6.229, 2.314, 7.589], [6.884, 5.054, 13.901], [2.174, 4.28, 12.479], [0.662, 1.818, 7.063], [0.393, 9.435, 6.456], [3.767, 2.085, 8.523], [6.037, 2.273, 5.991], [2.039, 2.406, 6.487], [8.977, 3.139, 8.26], [6.831, 1.205, 8.59], [0.605, 0.317, 11.381], [0.237, 0.528, 6.157], [6.647, 10.227, 7.968], [4.456, 2.57, 5.85], [3.451, 2.866, 7.106], [8.347, 9.655, 11.527], [1.895, 8.942, 6.014], [1.81, 5.217, 11.205], [9.952, 2.892, 6.978], [6.951, 3.549, 5.48], [3.434, 4.455, 7.388], [9.718, 8.455, 5.862], [8.378, 7.651, 6.398], [4.004, 2.813, 11.177], [1.719, 4.142, 9.964], [3.227, 8.516, 6.869], [9.485, 0.325, 11.298], [0.504, 5.994, 11.682], [1.213, 0.101, 12.89], [3.613, 6.975, 6.541], [4.555, 4.264, 13.38], [5.448, 5.905, 11.574], [6.135, 9.835, 6.471], [8.854, 6.015, 10.273], [0.512, 7.299, 9.307], [8.35, 9.511, 13.152], [0.296, 9.447, 8.069], [5.799, 5.492, 6.846], [5.525, 5.62, 13.209], [1.276, 9.65, 10.471], [1.368, 10.42, 21.991], [5.203, 8.674, 21.511], [9.804, 4.867, 14.81], [10.499, 10.423, 23.463], [1.14, 6.936, 19.921], [9.205, 1.669, 23.091], [1.367, 6.92, 21.989], [9.205, 8.668, 23.093], [1.74, 0.55, 15.427], [6.287, 10.412, 19.856], [3.677, 1.722, 17.56], [1.037, 1.493, 17.79], [5.248, 6.922, 23.47], [7.623, 7.067, 17.922], [8.06, 10.419, 23.519], [5.166, 5.044, 19.237], [2.48, 1.67, 21.707], [0.047, 5.195, 19.455], [3.966, 3.33, 19.547], [6.43, 1.621, 17.741], [0.0, 6.922, 23.464], [8.059, 3.42, 23.518], [3.952, 8.668, 23.094], [6.616, 6.92, 21.996], [6.806, 5.07, 17.921], [10.452, 5.175, 21.506], [2.66, 10.395, 17.188], [7.728, 1.67, 21.707], [9.144, 3.09, 16.748], [8.858, 8.942, 18.275], [7.803, 3.177, 18.182], [1.367, 3.42, 21.99], [5.117, 8.68, 19.375], [8.059, 6.919, 23.52], [5.248, 10.421, 23.468], [7.728, 5.171, 21.706], [6.791, 10.087, 15.456], [5.025, 1.545, 19.253], [7.73, 8.669, 21.707], [5.248, 3.421, 23.47], [3.952, 5.169, 23.096], [1.432, 8.874, 17.744], [1.271, 3.363, 19.779], [3.952, 1.668, 23.096], [7.687, 10.39, 17.451], [6.347, 6.904, 19.784], [10.453, 8.674, 21.507], [5.202, 5.174, 21.512], [3.855, 4.845, 17.581], [10.499, 3.421, 23.462], [2.807, 3.42, 23.518], [3.926, 7.097, 18.727], [1.543, 3.337, 16.122], [10.409, 1.721, 19.453], [6.414, 3.35, 19.824], [6.617, 10.419, 21.996], [6.338, 8.703, 17.736], [9.292, 6.579, 18.875], [1.24, 5.201, 17.85], [2.808, 10.419, 23.518], [5.297, 8.9, 14.722], [10.452, 1.674, 21.505], [2.481, 8.67, 21.703], [0.766, 10.407, 19.911], [9.204, 5.169, 23.092], [6.616, 3.42, 21.996], [5.201, 1.675, 21.512], [2.522, 3.311, 18.009], [3.846, 10.197, 18.965], [2.806, 6.919, 23.517], [0.142, 8.586, 19.224], [2.48, 5.17, 21.705], [8.692, 1.189, 18.697], [5.181, 6.996, 14.043], [8.324, 6.055, 14.501], [0.012, 1.93, 16.2], [0.469, 8.343, 14.659], [8.034, 7.005, 16.006], [9.249, 3.608, 19.494], [2.759, 6.434, 17.446], [1.95, 6.492, 15.778], [9.202, 0.397, 16.043], [5.859, 2.879, 15.24], [8.857, 6.733, 12.895], [8.21, 0.342, 14.423], [7.949, 2.088, 13.978], [3.879, 9.353, 15.97], [0.222, 2.145, 14.218], [0.87, 4.995, 15.821], [9.296, 3.296, 13.726]]}, "structure_after_r2SCAN": {"cell_angstrom": [10.5, 10.5, 29.0], "elements": "O O Si Si O O O O O Si O O O Si Si Si O O Si O Si O O Si O Si O Si O O O O O O O Si Si O Si O Si Si Si O O O Si Si O Si O O O O Si O O Si O O O O O O Si O O O O O Si O Hf O O O O Hf Hf Hf O O O O O Hf O Hf O Hf O O O O Hf Hf O O Hf O O O Hf Hf Hf O O O O Hf O O Hf O O Hf Hf O O O O O O O O Hf O Hf O O O O Hf O O O Hf Hf O Hf O O Hf O O O Ga Ga Tl O O Ga O O Tl O Ga O O O Ga Ga", "tags": "010111000101001111101011001110110110000000100001010000011011101101010011221212221111212121112222121211121222112221121122122111121112122122211212111111111111111111", "positions_angstrom": [[4.548, 9.423, 6.521], [9.866, 3.516, 9.534], [1.286, 8.733, 9.13], [0.764, 2.78, 9.833], [2.834, 1.864, 13.509], [4.184, 0.114, 10.537], [8.358, 1.677, 8.692], [8.595, 7.397, 7.985], [8.01, 4.345, 7.797], [4.429, 6.561, 10.52], [7.079, 8.586, 6.032], [0.922, 1.828, 11.134], [4.397, 6.359, 8.908], [4.321, 5.8, 7.412], [5.161, 9.559, 11.334], [1.498, 1.008, 13.904], [8.845, 8.435, 10.421], [9.107, 3.914, 11.994], [9.348, 5.473, 11.667], [0.946, 1.65, 8.674], [9.337, 7.258, 9.43], [2.76, 8.645, 8.443], [6.023, 1.657, 9.913], [3.319, 3.122, 12.6], [8.089, 6.135, 5.806], [7.242, 4.876, 6.452], [6.754, 9.86, 11.071], [4.404, 1.644, 9.992], [4.882, 9.561, 12.941], [6.336, 0.711, 5.55], [4.8, 8.1, 10.76], [2.918, 6.236, 11.02], [6.229, 2.314, 7.589], [6.821, 4.687, 13.723], [2.072, 4.127, 12.478], [0.662, 1.818, 7.063], [0.393, 9.435, 6.456], [3.767, 2.085, 8.523], [6.037, 2.273, 5.991], [2.039, 2.406, 6.487], [8.977, 3.139, 8.26], [6.831, 1.205, 8.59], [0.526, 0.255, 11.328], [0.237, 0.528, 6.157], [6.647, 10.227, 7.968], [4.456, 2.57, 5.85], [3.451, 2.866, 7.106], [8.306, 9.535, 11.466], [1.895, 8.942, 6.014], [1.79, 5.107, 11.212], [9.952, 2.892, 6.978], [6.951, 3.549, 5.48], [3.434, 4.455, 7.388], [9.718, 8.455, 5.862], [8.378, 7.651, 6.398], [3.892, 2.638, 11.164], [1.754, 4.065, 9.95], [3.227, 8.516, 6.869], [9.41, 0.239, 11.24], [0.446, 5.843, 11.638], [1.182, -0.112, 12.765], [3.613, 6.975, 6.541], [4.444, 4.042, 13.327], [5.414, 5.649, 11.47], [6.135, 9.835, 6.471], [8.856, 5.905, 10.167], [0.512, 7.299, 9.307], [8.37, 9.244, 13.054], [0.296, 9.447, 8.069], [5.799, 5.492, 6.846], [5.474, 5.323, 13.091], [1.28, 9.654, 10.428], [1.184, 9.842, 21.699], [5.018, 8.096, 21.22], [9.673, 4.465, 14.626], [10.315, 9.845, 23.172], [0.971, 6.37, 19.643], [9.021, 1.091, 22.799], [1.183, 6.342, 21.698], [9.021, 8.09, 22.802], [1.588, 0.161, 15.264], [6.134, 9.848, 19.527], [3.501, 1.178, 17.338], [0.867, 1.006, 17.558], [5.064, 6.345, 23.178], [7.45, 6.554, 17.697], [7.875, 9.841, 23.227], [5.0, 4.503, 18.95], [2.295, 1.092, 21.415], [-0.112, 4.644, 19.16], [3.787, 2.806, 19.29], [6.242, 1.128, 17.478], [-0.184, 6.344, 23.172], [7.875, 2.842, 23.226], [3.768, 8.09, 22.803], [6.432, 6.342, 21.704], [6.639, 4.537, 17.658], [10.268, 4.597, 21.215], [2.415, 9.882, 17.008], [7.543, 1.092, 21.416], [8.994, 2.65, 16.533], [8.62, 8.409, 18.117], [7.634, 2.664, 17.944], [1.183, 2.842, 21.698], [4.911, 8.129, 19.092], [7.875, 6.341, 23.229], [5.064, 9.844, 23.176], [7.544, 4.593, 21.415], [6.654, 9.71, 15.307], [4.844, 1.015, 18.979], [7.546, 8.091, 21.416], [5.064, 2.844, 23.178], [3.767, 4.591, 22.804], [1.194, 8.319, 17.452], [1.097, 2.82, 19.501], [3.768, 1.09, 22.805], [7.471, 9.873, 17.299], [6.162, 6.356, 19.512], [10.269, 8.096, 21.215], [5.017, 4.596, 21.221], [3.726, 4.291, 17.291], [10.315, 2.843, 23.17], [2.623, 2.842, 23.226], [3.757, 6.544, 18.446], [1.424, 2.837, 15.858], [10.221, 1.18, 19.194], [6.227, 2.798, 19.556], [6.433, 9.841, 21.704], [6.108, 8.155, 17.436], [9.15, 6.037, 18.576], [1.114, 4.683, 17.571], [2.623, 9.841, 23.227], [5.15, 8.572, 14.611], [10.268, 1.096, 21.213], [2.297, 8.092, 21.412], [0.586, 9.844, 19.614], [9.02, 4.592, 22.8], [6.432, 2.842, 21.704], [5.017, 1.097, 21.22], [2.362, 2.779, 17.756], [3.641, 9.65, 18.743], [2.622, 6.341, 23.225], [-0.055, 8.01, 18.953], [2.296, 4.592, 21.414], [8.482, 0.69, 18.491], [5.143, 6.697, 13.914], [8.243, 5.688, 14.331], [-0.177, 1.467, 15.995], [0.479, 7.926, 14.258], [7.902, 6.603, 15.82], [9.075, 3.072, 19.259], [2.643, 5.882, 17.135], [1.872, 5.976, 15.474], [9.052, -0.041, 15.913], [5.696, 2.462, 15.027], [8.757, 6.482, 12.786], [8.078, 0.019, 14.32], [7.795, 1.738, 13.785], [3.662, 8.901, 15.794], [0.03, 1.773, 14.037], [0.773, 4.506, 15.546], [9.126, 2.951, 13.512]]}, "run_times": ["melt and quench of 2 cells with the learned potential PET-MAD, 64 runs (162 atoms): 3,101 to 7,456 s each on 4 vCPUs (AMD EPYC, Intel Xeon).", "r²SCAN relaxation, 126 runs (162 atoms): 112 to 1,014 s each on 16 vCPUs (AMD EPYC, Intel Xeon).", "HSE06 single point, 4 runs (162 atoms): 435 to 557 s each on 16 vCPUs (AMD EPYC)."]}